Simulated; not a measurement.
{"formula": "PtC8H12S4", "space_group": "P-1", "property": "spin–orbit splittings at the band edges", "method": {"name": "r²SCAN with spin–orbit coupling", "program": "dft", "known_error": "In our tests on 11 semiconductors with no atom heavier than tellurium, r²SCAN's split-off energies were typically 5% under the measured ones (in Carrier and Wei, arXiv:cond-mat/0403409), while its gaps are usually too narrow, and its spin splittings have had only one test against measurement (Sakano et al., arXiv:1205.3005)."}, "notes": ["The bands, and so the gap, were made self-consistent with spin–orbit coupling, with no atom moved.", "The crystal has an inversion, which with time reversal keeps every level twofold, so no band's spins are split."], "caution": "The crystal's structure or ground state is in some doubt; see the notes after the results.", "structure": {"cell": {"a": 6.905, "b": 7.147, "c": 7.448, "alpha": 61.9, "beta": 62.47, "gamma": 88.5}, "sites": [["Pt", "1a", 0, 0, 0], ["C", "2i", 0.159, 0.7505, 0.7191], ["C", "2i", 0.1665, 0.6479, 0.5823], ["C", "2i", 0.3227, 0.7501, 0.7778], ["C", "2i", 0.4861, 0.3525, 0.2942], ["H", "2i", 0.0221, 0.6574, 0.5576], ["H", "2i", 0.1684, 0.4754, 0.674], ["H", "2i", 0.3197, 0.7305, 0.4072], ["H", "2i", 0.376, 0.3409, 0.2304], ["H", "2i", 0.3855, 0.2716, 0.4875], ["H", "2i", 0.4506, 0.4747, 0.7758], ["S", "2i", 0.0566, 0.1303, 0.1992], ["S", "2i", 0.3107, 0.8665, 0.9354]], "relaxed_in": "r²SCAN+rVV10", "starting_structure": "a measured one from the Crystallography Open Database"}, "values": {"r²SCAN_gap_without_the_coupling_eV": 0.45, "r²SCAN_gap_with_the_coupling_eV": 0.47, "valence_top_at": "Γ", "conduction_bottom_at": "Γ", "valence_spin_splitting_meV": 0, "valence_spin_splitting_coefficient_α_eV_Å": 0, "conduction_spin_splitting_meV": 0, "conduction_spin_splitting_coefficient_α_eV_Å": 0}, "ground_state": {"method": "r²SCAN+rVV10", "program": "dft", "energy_above_hull_meV_per_atom": 89, "magnetic_order": "none"}, "notes_on_the_results": {"notes": ["Without the coupling, neither edge is a threefold level that lies clear of the other bands, so no split-off energy is given.", "The remaining notes are on the crystal's structure and ground state.", "In r²SCAN+rVV10, a gap as narrow as this crystal's is often half the real one, or less."]}, "run_times": {"this_property": ["r²SCAN single point (25 atoms, 36 k-points): 11 s on 4 vCPUs (AMD EPYC).", "r²SCAN single point (25 atoms, 150 k-points): 11 s on 16 vCPUs (AMD EPYC).", "r²SCAN single point with band energies, 3 runs (25 atoms, 100 k-points): from 8 s (bands at 22 k-points) to 31 s (bands at 277 k-points) on 16 vCPUs (AMD EPYC), summing to 47 s.", "r²SCAN+SOC single point with band energies (25 atoms, 4×4×4 k-mesh, with a search for the band edges over many further k-points): 15 s on 16 vCPUs (AMD EPYC).", "Together these used 20 vCPU-minutes."]}}